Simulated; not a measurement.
{"title": "HCl breaking the Ti–O back bond of (*O)₂TiF₂, on α-cristobalite SiO₂(101) with 4.9 single silanols per nm² (after 1 HF)", "sort": "cleavage of a back bond", "process": "chemical etching, by neutral molecules or atoms in a vacuum, with no ions, light or solvent", "equation": "(*O)₂TiF₂ + HCl(g) → (*O)TiClF₂ + *OH", "notation": "A star marks an atom that is bound to the rest of the solid, a dot a dangling bond, and (g) one molecule or atom in the gas.", "surface": "α-cristobalite SiO₂(101) with 4.9 single silanols per nm². Ti took the place of the reacting Si atom. On the reacting Ti atom, F took the place of OH. The surface had already been through (*O)₃TiF + HF(g) → (*O)₂TiF₂···*OH. Each earlier step gave the lowest such product that a search found, whatever its barrier. The reacting atom also has a dative bond to *OH, which the step's equation leaves out.", "molecules": ["HCl, hydrogen chloride"], "series": [{"series": "A molecule breaks one of a surface atom's bonds (the proton's relay: none; the surface: α-cristobalite SiO₂(101) with 4.9 single silanols per nm²; the site: 1; the bond: to *O (a back bond); the atom's end groups: F₂; the atom's bonds to the solid: 2; the earlier steps: 1 × HF; the reacting element: Ti)", "what_changes": "the etchant", "here": "HCl"}, {"series": "A molecule breaks one of a surface atom's bonds (the etchant: HCl; the proton's relay: none; the surface: α-cristobalite SiO₂(101) with 4.9 single silanols per nm²; the site: 1; the bond: to *O (a back bond); the atom's end groups: F₂; the atom's bonds to the solid: 2; the earlier steps: 1 × HF)", "what_changes": "the reacting element", "here": "Ti"}, {"series": "A molecule breaks one of a surface atom's bonds (the etchant: HCl; the proton's relay: none; the surface: α-cristobalite SiO₂(101) with 4.9 single silanols per nm²; the site: 1; the atom's end groups at first: F; the reacting element: Ti; the kind of bond: one to the solid; the earlier steps' gas: HF)", "what_changes": "the number of earlier steps on that atom", "here": "1, (*O)₂TiF₂, bond to *O (a back bond)"}], "method": {"slab": "The slab was cut from the bulk crystal, with two sheets of tetrahedra. Its lowest layers are held at the bulk's places, and their cut bonds are capped with H. Its top was annealed with the learned potential PET-MAD-S 1.6, and r²SCAN+rVV10 then chose among several forms. For this record DFT relaxed all but the 40 held atoms of the slab's 113 (TiSi₃₁H₁₆O₆₃F₂), in a periodic cell of 12.86 by 12.86 Å at 99° (1.63 nm²) that is 22.5 Å high. The cell's sides and the held atoms' places were set beforehand, with our DFT code, another plane-wave PAW code.", "dft": "Plane-wave PAW DFT in VASP 6.6.1, with a cutoff of 500 eV, the Γ point alone, Gaussian smearing of 0.01 eV and a dipole correction. Each gas is one molecule in a box, at the same cutoff. The PAW datasets are VASP's Cl_h, F_GW_new, H_GW, O_GW_new, Si and Ti_sv_GW, whose projectors are applied in real space on slabs. Structures were converged on r²SCAN+rVV10's own forces, to 0.03 eV/Å unless a doubt says otherwise, by our optimiser, in which a learned potential only chooses the next point. Each energy is then a single point from a fresh start, with its total moment held at a whole number. Where a closed shell on a slab had orbitals that polarise easily, or a narrow gap, a start with opposed moments was tried too, and a triplet if that won, if the gap was narrow or, in r²SCAN+rVV10, if one atom had filled and empty levels close together. A molecule with a small gap was tried at other total moments. Other methods began from r²SCAN+rVV10's moments, and on a slab kept an open shell's total. The lowest state is given, and that search can miss a lower one. The values in HSE06-D3(BJ), rev-vdW-DF2 and RPBE are such single points on r²SCAN+rVV10's structures, and not those methods' own minima or saddles. RPBE has no dispersion term, so can put a state that dispersion binds, as it does a large adsorbed molecule, far too high. Short launches in RPBE start each run, seed its spins, and print the charges of r²SCAN+rVV10's orbitals, which they then hold still. Their energies and forces, of which VASP can warn, aren't used. HSE06's exact exchange is on VASP's coarser grid (PRECFOCK = Fast), which by an estimate puts about 1% of such cases off by 0.02 to 0.05 eV, or over 10% of a small value.", "search": "Paths were searched with the potential PET-MAD (PET-MAD-S 1.6, learned from r²SCAN without spin), with D3(BJ) added. From 2 choices of reacting atoms it relaxed 210 poses with the bonds half made, tried to climb from 23 of them to saddles, and drove the bonds from 42 other starts, and found 50 paths, repeats included. 2 of the lowest paths were then tried in DFT. The record gives one that runs downhill from the gas if there is one, and otherwise the lowest, preferring those without side reactions. Each saddle has a negative curvature in DFT, and was followed down on both sides. A lower path, or another reaction altogether, may exist. Any barrier between the gas and the path's start wasn't searched for in DFT. Beside those counts, a second search from 30 new starts, with another learned potential, offered DFT no further path. The lowest product was also sought by a second search, from new starts. Adsorbed forms were then sought again, by 268 relaxations on PET-MAD, this time also keeping those in which a proton passes to a base. DFT relaxed 1 of the new forms, which gave the adsorbed complex. That further search for adsorbed forms also began on O atoms within 5.8 Å of the reacting atom, as it did in only a few like steps. It gave a distant form, in which the gas lies 5.2 Å from the nearest of the surface's reacting atoms.", "clusters": "A value “on a cluster” is the slab's in HSE06-D3(BJ), plus the named method's less HSE06-D3(BJ)'s on H13ClF2O4Si3Ti, which is cut from each structure around the reacting atoms, with H on its 10 cut bonds. A gas is its own cluster. Those runs are PySCF's, all-electron and scalar-relativistic (X2C), with density fitting and no counterpoise correction. The functionals are in x2c-TZVPPall with added diffuse functions, and the VV10 and rVV10 terms are evaluated on densities that were converged without them. Whatever the cluster leaves out, such as most of a molecule's binding by dispersion, stays the hybrid's. As a test of the cut, the change from r²SCAN+rVV10 to HSE06-D3(BJ) in the barrier differs by 0.02 eV between cluster and slab, or 3% of that value. In six steps of deposition, ωB97M-V's values on a cluster lay a mean 0.07 eV (6%) from its values on the whole slab in our DFT code, mostly binding more, and 0.19 eV (25%) for one adsorption.", "zero_point_terms": "They are harmonic, from the vibrations of 10 atoms at and around the reacting bonds, with all the others held. DFT's are from central differences of 0.03 Å, which soften the turning of an X–H, so that a free H₂'s or HF's reads up to about 200i cm⁻¹. "}, "known_errors": ["Where 17 saddles from the same search were set against experiments, mostly for small molecules on silicon and metals, r²SCAN+rVV10's energy from the gas was off by 0.38 eV on average (70% of their mean size), and too low in 16. Against seven measured activation energies of eliminations from silanes, halodisilanes and germanes in the gas, r²SCAN+rVV10 with zero-point terms was off by 0.18 eV on average (8%), and missed our mark on the changes between like reactions (0.28 eV off, or about 100% of their mean size). On those molecules ωB97M-V (7%) and CCSD(T) (5%) met our marks. The highest step of one atom's removal didn't predict the measured activation energies of eight whole etches of Si and SiO₂, and missed our mark. Three of those, all by halogens or their atoms, had a stage for which no path to a stable product was found, and the other five were off by 0.8 eV on average (about 80%). These checks, and any counts of repeated searches, are from calculations in our DFT code, another code. The quickest 26 of 28 steps that were searched afresh in both codes had the same sort of outcome, though in one a search found only a part of the path. Their r²SCAN+rVV10 barriers and other energies differed by a mean 0.018 eV (under 2%), and by at most 0.05 eV but for two reaction energies (0.13 and 0.28 eV), whose searches probably found different products. The other 2 weren't compared.", "In a random 44 steps with a whole barrier, a harder search from another seed moved that by a mean 0.04 eV (3%), and lowered no highest saddle by over 0.05 eV, but in two it found only a barrier 0.3 or 0.5 eV (5 or 48%) higher. Of eight with a partial or stray path, it lowered one by 1.05 eV (75% of those barriers' mean). Of 11 with no barrier, it gave a saddle in one. ", "Energies are electronic ones, extrapolated to no smearing, with no zero-point, thermal or entropy terms and no spin–orbit coupling. They hold for this slab and coverage, and the slab's size wasn't varied for this case.", "A lower adsorbed form may still lie nearby. ", "A surface that earlier steps prepared may not be in its lowest form. "], "reacting_bonds": {"mechanism_searched": "The reacting Ti atom gains Cl, and the O atom from which it parts gains H.", "site_and_mechanism": "directly", "bonds_to_form": ["Ti81–Cl114", "O85–H115"], "bonds_to_break": ["Cl114–H115", "Ti81–O85"]}, "outcome": "Two saddles were found on the path.", "values": [{"quantity": "barrier", "definition": "The energy of saddle 2 less that of the adsorbed complex. It's the path's largest rise from a minimum to a later saddle. The path itself starts 0.17 eV above the latter, and no barrier between those two was calculated. Each method takes its own largest such value, among the sound states that it calculated, so in ωB97M-V on a cluster it's from the adsorbed complex to saddle 1.", "eV": {"r²SCAN+rVV10": 0.58, "HSE06-D3(BJ)": 0.7, "rev-vdW-DF2": 0.69, "RPBE": 0.87, "ωB97M-V on a cluster": 0.7}, "agreement": "The slab's 3 methods with dispersion span 0.12 eV, or 21% of r²SCAN+rVV10's value.", "zero_point_term_to_add_eV": {"r²SCAN+rVV10": 0.07}}, {"quantity": "saddle's energy from the gas", "definition": "The energy of saddle 2 less that of the reactants apart. It's negative where the saddle lies below the gas's level. Each method takes its own largest such value, among the sound states that it calculated, so in ωB97M-V on a cluster it's from the reactants apart to saddle 1.", "eV": {"r²SCAN+rVV10": 0.14, "HSE06-D3(BJ)": 0.25, "rev-vdW-DF2": 0.28, "RPBE": 0.77, "ωB97M-V on a cluster": 0.28}, "agreement": "The slab's 3 methods with dispersion agree on the sign, and span 0.14 eV, or 100% of r²SCAN+rVV10's value. RPBE, without dispersion, has the same sign as r²SCAN+rVV10.", "zero_point_term_to_add_eV": {"r²SCAN+rVV10": 0.13}}, {"quantity": "reverse barrier", "definition": "The energy of saddle 1 less that of intermediate 1. It's the largest such rise on the way back from the path's end. Each method takes its own largest such value, among the sound states that it calculated, so in rev-vdW-DF2 and RPBE it's from the path's end to saddle 2.", "eV": {"r²SCAN+rVV10": 0.3, "HSE06-D3(BJ)": 0.35, "rev-vdW-DF2": 0.31, "RPBE": 0.46, "ωB97M-V on a cluster": 0.42}, "agreement": "The slab's 3 methods with dispersion span 0.05 eV, or 17% of r²SCAN+rVV10's value.", "zero_point_term_to_add_eV": {"r²SCAN+rVV10": -0.14}}, {"quantity": "adsorption energy", "definition": "The energy of the adsorbed complex less that of the reactants apart. It's negative where the gas binds, before it reacts. Only places near the reacting sites were searched.", "eV": {"r²SCAN+rVV10": -0.44, "HSE06-D3(BJ)": -0.45, "rev-vdW-DF2": -0.41, "RPBE": -0.1, "ωB97M-V on a cluster": -0.42}, "agreement": "The slab's 3 methods with dispersion agree on the sign, and span 0.04 eV, or 9% of r²SCAN+rVV10's value. RPBE, without dispersion, has the same sign as r²SCAN+rVV10.", "zero_point_term_to_add_eV": {"r²SCAN+rVV10": 0.06}}, {"quantity": "reaction energy", "definition": "The energy of the path's end less that of the reactants apart. It's negative where the step releases energy. The product is the minimum in which this path ends, and may not be the lowest.", "eV": {"r²SCAN+rVV10": -0.1, "HSE06-D3(BJ)": -0.04, "rev-vdW-DF2": -0.04, "RPBE": 0.31, "ωB97M-V on a cluster": 0.03}, "agreement": "The slab's 3 methods with dispersion agree on the sign, and span 0.06 eV. RPBE, without dispersion, has the opposite sign to r²SCAN+rVV10.", "zero_point_term_to_add_eV": {"r²SCAN+rVV10": 0.14}}, {"quantity": "reaction energy to the lowest product found", "definition": "The same equation's energy, to the lowest product of a separate search over sites and conformers, which a learned potential proposed and DFT relaxed. No path to that product was calculated. This case's series take this value. Its route or site: directly. In it Ti81 is bonded to F112, F111, O78, Cl114, O98 and O105; O85 is bonded to H115 and Si61; Cl114 is bonded to Ti81; H115 is bonded to O85. The lowest product also has Ti81–O98 and Ti81–O105 formed, and O57–Ti81 parted, which its energy includes.", "eV": {"r²SCAN+rVV10": -0.37, "HSE06-D3(BJ)": -0.24, "rev-vdW-DF2": -0.28, "RPBE": 0.13}, "agreement": "The slab's 3 methods with dispersion agree on the sign, and span 0.13 eV, or 35% of r²SCAN+rVV10's value. RPBE, without dispersion, has the opposite sign to r²SCAN+rVV10."}], "rate_constants": {"about": "log₁₀ of rates in s⁻¹ over one saddle at one site, by harmonic transition-state theory. Each takes its method's energies, and r²SCAN+rVV10's quantum vibrations of the atoms that the zero-point terms cover, with those under 50 cm⁻¹ raised to that. The spread is that of the methods with dispersion. It isn't the whole error, since tunnelling, other paths, anharmonic motion and the other atoms' entropy are left out. None is given where a barrier is too low for the theory, or from a molecule that the method binds by under 3kT. They haven't been checked against measurements, and aren't rates of growth or etching.", "tables": [{"of": "From the gas over saddle 2. It's for a free site and an ideal gas at 1 Torr, and holds while adsorbed molecules mostly desorb again. None is given where they would mostly fill the site.", "rates": [{"celsius": 25, "log10_per_second": {"r²SCAN+rVV10": -2.1, "HSE06-D3(BJ)": -3.9, "rev-vdW-DF2": -4.4, "RPBE": -12.7, "ωB97M-V on a cluster": -4.3}, "spread_in_decades": 2.3}, {"celsius": 250, "log10_per_second": {"r²SCAN+rVV10": -0.2, "HSE06-D3(BJ)": -1.3, "rev-vdW-DF2": -1.6, "RPBE": -6.3, "ωB97M-V on a cluster": -1.5}, "spread_in_decades": 1.4}, {"celsius": 600, "log10_per_second": {"r²SCAN+rVV10": 0.8, "HSE06-D3(BJ)": 0.2, "rev-vdW-DF2": 0.0, "RPBE": -2.8, "ωB97M-V on a cluster": 0.1}, "spread_in_decades": 0.8}]}, {"of": "From the adsorbed complex over saddle 2. The molecule can desorb instead, so this doesn't rank gases by how readily they react.", "rates": [{"celsius": 25, "log10_per_second": {"r²SCAN+rVV10": 1.2, "HSE06-D3(BJ)": -0.7, "rev-vdW-DF2": -0.7, "RPBE": null, "ωB97M-V on a cluster": -0.7}, "spread_in_decades": 1.9}, {"celsius": 250, "log10_per_second": {"r²SCAN+rVV10": 6.0, "HSE06-D3(BJ)": 4.9, "rev-vdW-DF2": 4.9, "RPBE": null, "ωB97M-V on a cluster": 4.9}, "spread_in_decades": 1.1}, {"celsius": 600, "log10_per_second": {"r²SCAN+rVV10": 8.5, "HSE06-D3(BJ)": 7.9, "rev-vdW-DF2": 7.9, "RPBE": null, "ωB97M-V on a cluster": 7.9}, "spread_in_decades": 0.6}]}, {"of": "Backwards from intermediate 1 over saddle 1. In rev-vdW-DF2 and RPBE another of the path's rises is larger, so there the step can be slower than this.", "rates": [{"celsius": 25, "log10_per_second": {"r²SCAN+rVV10": 9.8, "HSE06-D3(BJ)": 9.0, "rev-vdW-DF2": 10.8, "RPBE": 10.0, "ωB97M-V on a cluster": 7.8}, "spread_in_decades": 3.0}, {"celsius": 250, "log10_per_second": {"r²SCAN+rVV10": 11.1, "HSE06-D3(BJ)": 10.6, "rev-vdW-DF2": 11.7, "RPBE": 11.2, "ωB97M-V on a cluster": 9.9}, "spread_in_decades": 1.8}, {"celsius": 600, "log10_per_second": {"r²SCAN+rVV10": 11.8, "HSE06-D3(BJ)": 11.5, "rev-vdW-DF2": 12.1, "RPBE": 11.9, "ωB97M-V on a cluster": 11.1}, "spread_in_decades": 1.0}]}]}, "states": {"about": "All of these are r²SCAN+rVV10's, unless a key names another method. An atom's number is its place in the cell, and a bonded neighbour is any atom within about 1.3 times the sum of the covalent radii, which at a saddle can be a mere contact. Energies count from the surface before the step, with any arriving gas far away. An imaginary wavenumber is from DFT's curvature along a direction that the optimiser's model gave, so its size is roughly a lower limit. Stiff vibrations are the harmonic ones above 1300 cm⁻¹, of the atoms around the reacting bonds alone. A slab's gap and edges are those of the whole thin slab at its k-points, surface states and underside included, so they aren't the material's own. Where a molecule has no bound empty level, its LUMO is a state of its box. The dipole is the whole cell's, and is positive where its positive end is on top. Bader's charges are from VASP's smooth valence density, in basins that critic2 found, and in tests lay up to 0.23 e from those of our DFT code (about 6% of Si's, and 10% of H's). ", "in_order": [{"state": "the surface before the step", "is": "a minimum", "lengths_Å": {"Ti81–O85": 1.8}, "stiff_vibrations_per_cm": [3675], "bonded_neighbours_Å": {"Ti81": "F111 1.76, F112 1.82, O78 1.80, O85 1.80, O57 2.28", "O85": "Si61 1.61, Ti81 1.80"}, "bader_charges_e": {"Ti81": 2.39, "O85": -1.37}, "gap_eV": {"r²SCAN+rVV10": 4.55, "HSE06-D3(BJ)": 6.01}, "band_edges_from_the_vacuum_eV": {"r²SCAN+rVV10": {"highest_filled": -8.3, "lowest_empty": -3.74}, "HSE06-D3(BJ)": {"highest_filled": -9.24, "lowest_empty": -3.23}}, "dipole_e_Å": -0.35, "angles_deg": {"Ti81–O85–Si61": 154}}, {"state": "the arriving gas", "is": "a molecule of HCl", "lengths_Å": {"Cl114–H115": 1.28}, "stiff_vibrations_per_cm": [2979], "bonded_neighbours_Å": {"Cl114": "H115 1.28", "H115": "Cl114 1.28"}, "bader_charges_e": {"Cl114": -0.3, "H115": 0.3}, "homo_lumo_gap_eV": {"r²SCAN+rVV10": 7.79, "HSE06-D3(BJ)": 8.3}}, {"state": "the adsorbed complex", "is": "a minimum off the path, the lowest that was found with the gas whole, which may lie at another site", "energy_eV": -0.44, "lengths_Å": {"Cl114–H115": 1.34, "H115–O105": 1.63, "Cl114–H104": 2.3}, "stiff_vibrations_per_cm": [2214, 3670], "bonded_neighbours_Å": {"H104": "O100 0.97", "O105": "H108 0.97, Si82 1.65", "Cl114": "H115 1.34", "H115": "Cl114 1.34"}, "bader_charges_e": {"H104": 0.69, "O105": -1.44, "Cl114": -0.45, "H115": 0.44, "sum over the atoms from the gas": -0.01}, "gap_eV": {"r²SCAN+rVV10": 4.55, "HSE06-D3(BJ)": 6.01}, "dipole_e_Å": -0.44}, {"state": "the path's start", "is": "a minimum", "energy_eV": -0.27, "lengths_Å": {"Ti81–Cl114": 4.1, "O85–H115": 3.49, "Cl114–H115": 1.29, "Ti81–O85": 1.8}}, {"state": "saddle 1", "is": "a saddle", "energy_eV": 0.07, "lengths_Å": {"Ti81–Cl114": 2.65, "O85–H115": 1.3, "Cl114–H115": 1.48, "Ti81–O85": 1.97}, "angles_deg": {"H115–Cl114–Ti81": 57, "O85–Ti81–Cl114": 69, "Cl114–H115–O85": 150, "Ti81–O85–H115": 84}, "imaginary_wavenumber_per_cm": 554, "stiff_vibrations_per_cm": [1410, 3670], "bonded_neighbours_Å": {"Ti81": "F111 1.76, F112 1.82, O78 1.78, O85 1.97, O57 2.29, Cl114 2.65", "O85": "Si61 1.63, Ti81 1.97", "Cl114": "H115 1.48, Ti81 2.65", "H115": "Cl114 1.48"}, "bader_charges_e": {"Ti81": 2.39, "O85": -1.41, "Cl114": -0.54, "H115": 0.5, "sum over the atoms from the gas": -0.04}, "gap_eV": {"r²SCAN+rVV10": 3.72, "HSE06-D3(BJ)": 4.96}, "dipole_e_Å": -0.53}, {"state": "intermediate 1", "is": "a minimum", "energy_eV": -0.23, "lengths_Å": {"Ti81–Cl114": 2.34, "O85–H115": 0.99, "Cl114–H115": 2.11, "Ti81–O85": 2.17}, "stiff_vibrations_per_cm": [3351, 3731], "bonded_neighbours_Å": {"Ti81": "F111 1.76, F112 1.80, O78 1.82, O85 2.17, O57 2.29, Cl114 2.34", "O85": "H115 0.99, Si61 1.67, Ti81 2.17", "Cl114": "Ti81 2.34", "H115": "O85 0.99"}, "bader_charges_e": {"Ti81": 2.37, "O85": -1.45, "Cl114": -0.62, "H115": 0.66, "sum over the atoms from the gas": 0.04}, "gap_eV": {"r²SCAN+rVV10": 3.65, "HSE06-D3(BJ)": 4.83}, "dipole_e_Å": -0.49}, {"state": "saddle 2", "is": "a saddle", "energy_eV": 0.14, "lengths_Å": {"Ti81–Cl114": 2.26, "O85–H115": 0.97, "Cl114–H115": 2.11, "Ti81–O85": 3.08}, "angles_deg": {"H115–Cl114–Ti81": 85, "O85–Ti81–Cl114": 64, "Cl114–H115–O85": 137, "Ti81–O85–H115": 74}, "stiff_vibrations_per_cm": [3616, 3669], "bonded_neighbours_Å": {"Ti81": "F111 1.77, F112 1.78, O78 1.81, O57 2.48, Cl114 2.26", "O85": "H115 0.97, Si61 1.62", "Cl114": "Ti81 2.26", "H115": "O85 0.97"}, "bader_charges_e": {"Ti81": 2.33, "O85": -1.49, "Cl114": -0.56, "H115": 0.68, "sum over the atoms from the gas": 0.12}, "gap_eV": {"r²SCAN+rVV10": 3.58, "HSE06-D3(BJ)": 5.0}, "dipole_e_Å": -0.23}, {"state": "the path's end", "is": "a minimum", "energy_eV": -0.1, "lengths_Å": {"Ti81–Cl114": 2.24, "O85–H115": 0.97, "Cl114–H115": 2.16, "Ti81–O85": 3.56}, "stiff_vibrations_per_cm": [3489, 3668], "bonded_neighbours_Å": {"Ti81": "F112 1.78, F111 1.81, O78 1.79, O98 2.22, Cl114 2.24", "O85": "H115 0.97, Si61 1.62", "Cl114": "Ti81 2.24", "H115": "O85 0.97"}, "bader_charges_e": {"Ti81": 2.32, "O85": -1.5, "Cl114": -0.55, "H115": 0.69, "sum over the atoms from the gas": 0.14}, "gap_eV": {"r²SCAN+rVV10": 3.45, "HSE06-D3(BJ)": 4.88}, "dipole_e_Å": -0.17, "other_bonds_since_the_reactants": "Ti81–O98 formed, and O57–Ti81 parted"}]}, "structures": {"about": "Positions in Å of the reacting groups and the atoms that hold them, with the vacuum along +z. The minima and saddles are r²SCAN+rVV10's. The slab is periodic in its plane, so two bonded atoms may be printed a cell apart.", "the path's start": "O57 5.36 11.35 11.48; Si61 7.43 14.11 11.84; O78 3.57 13.15 12.48; Ti81 4.97 12.49 13.41; O85 6.43 13.43 12.91; O98 1.36 11.32 13.80; F111 4.61 13.18 14.99; F112 4.97 10.75 13.94; Cl114 8.52 12.24 15.44; H115 9.26 13.16 14.93", "saddle 1": "O57 5.42 11.32 11.60; Si61 7.43 14.16 11.84; O78 3.67 13.15 12.42; Ti81 4.88 12.45 13.51; O85 6.45 13.50 12.96; O98 1.35 11.23 13.87; F111 4.32 13.30 14.94; F112 4.25 10.79 13.92; Cl114 7.01 11.78 14.95; H115 7.05 12.82 13.90", "saddle 2": "O57 5.21 11.14 11.76; Si61 7.48 14.22 11.80; O78 3.52 12.96 12.51; Ti81 4.07 11.87 13.84; O85 6.36 13.64 12.81; O98 1.46 11.34 13.64; F111 3.22 12.66 15.17; F112 3.77 10.11 14.01; Cl114 6.02 11.76 14.98; H115 6.67 13.26 13.65", "the path's end": "O57 5.11 11.03 11.60; Si61 7.45 14.08 11.83; O78 3.33 12.93 12.66; Ti81 3.36 12.18 14.28; O85 6.35 13.26 12.68; O98 1.45 11.19 13.74; F111 2.15 12.91 15.41; F112 3.92 10.50 14.37; Cl114 5.05 13.14 15.40; H115 6.30 13.30 13.65"}, "run_times": ["search for the lowest product with the learned potential PET-MAD and D3(BJ), 4 runs (113 to 115 atoms): 308 to 833 s each on 16 vCPUs (AMD EPYC).", "relaxations with the learned potential PET-MAD and D3(BJ) (113 atoms): 466 s on 8 vCPUs (AMD EPYC).", "search for the step's paths with the learned potential PET-MAD and D3(BJ) (115 atoms): 5,990 s on 16 vCPUs (AMD EPYC).", "starts for a second search with the learned potential PET-MAD and D3(BJ) (115 atoms): 592 s on 8 vCPUs (AMD EPYC).", "searches for saddles and their ends with a learned potential, and not DFT (115 atoms): 32 s on one shared H100.", "first guesses at the step's saddles with the learned potential PET-MAD and D3(BJ) (115 atoms): 351 s on 16 vCPUs (AMD EPYC).", "relaxations with a learned potential, and not DFT (115 atoms): 63 s on one shared H100.", "checks of the proposed structures with the learned potential PET-MAD and D3(BJ) (115 atoms): 25 s on 8 vCPUs (AMD EPYC).", "search for adsorbed complexes with the learned potential PET-MAD and D3(BJ), 2 runs (115 atoms): 556 to 622 s each on 16 vCPUs (Intel Xeon).", "single points of a molecule or a capped cluster in HSE06-D3(BJ), ωB97M-V, r²SCAN+rVV10, in a triple-zeta basis, in PySCF, 6 runs (22 to 24 atoms): 162 to 270 s each on 16 vCPUs (AMD EPYC, Intel Xeon).", "single points of a molecule or a capped cluster in HSE06-D3(BJ), ωB97M-V, r²SCAN+rVV10, in a triple-zeta basis, in PySCF (2 atoms): 6 s on 8 vCPUs (AMD EPYC)."]}